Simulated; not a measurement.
{"material": "amorphous Ti₆₅Si₂₆Mo₉", "family": "amorphous metals", "design": {"base": "Ti", "second": "Mo", "second_percent": 9, "third": "Si", "third_percent": 26, "fourth": null, "fourth_percent": 0}, "nominal_atomic_percent": {"Mo": 9.0, "Si": 26.0, "Ti": 65.0}, "method": "One cell of this glass, which learned potentials quenched from the melt and DFT then relaxed. One cell's values scatter about the glass's. So fast a quench leaves more disorder than a real glass has, and the composition may really crystallise or unmix. VASP then calculated the cells in r²SCAN at one k-point, without spin. A cell counts as relaxed if no force is over 0.15 eV/Å. For the moduli, our DFT code relaxed the atoms of this cell further, to a tolerance of 0.01 eV/Å, in r²SCAN at one k-point, at VASP's volume and with spin treated as in VASP. No atom moved by more than 0.03 Å. Our DFT code then relaxed the atoms again under each of six strains, at ±1%. A cell gives no moduli if an atom then moves by over 0.15 Å. One k-point is coarse for a metal, so a finer mesh could move the moduli either way. The moduli are Voigt's averages, an upper bound. Neighbours are counted within the mean of their solid-angle shells, and their means are over the atoms. The mean bond length averages each kind of bond's median. The formation energy is from the elements' crystals and molecules, whose runs had their own cutoff and k-meshes, with no correction.", "check_against_measurements": {"summary": "Against measurements on amorphous metals, this method's mean error, and its root-mean-square error in a change, were: density 3% high and 9% (31 cases); Young's modulus 9% low and 17% (58 cases, and 2 with no value). Over amorphous materials of all sorts, they were 1% high and 2% for 50 bond lengths, and 1% high and 13% for 53 coordination numbers. No formation energy or thermal conductivity was compared. Magnetisations were compared almost only for alloys rich in Fe, Co and Ni. The spins start parallel, so a dilute alloy can keep a moment here and really be no ferromagnet, as Co₄₅Y₅₅ did, with 0.12 T. Moduli for which DFT relaxed the atoms under strain, as here, weren't compared with measurements. In those that were, a learned potential proposed how the atoms shift, which relaxes them less fully, and so gives stiffer values. So this record's method is probably further below measured moduli, on average, than that comparison shows.", "properties": {"density": {"bar": "missed, with an error in a change of 9%, against a bar of 5.5% and 80% for predicting no change", "least_change_taken_as_resolved": "10%"}, "Young's modulus": {"bar": "unchecked", "least_change_taken_as_resolved": "22%"}}}, "atoms_in_the_cell": {"Mo": 9, "Si": 26, "Ti": 65}, "density_g_per_cm3": 4.881, "youngs_modulus_gpa": 121.605, "mean_coordination": 11.86, "mean_bond_length_angstrom": 2.839, "formation_energy_ev_per_atom": -0.345, "bulk_modulus_gpa": 133.892, "shear_modulus_gpa": 45.085, "failures": [], "structure_from_the_learned_potential": {"cubic_cell_side_angstrom": 11.716, "positions_angstrom": {"Mo": [[2.501, 8.909, 6.494], [10.627, 1.363, 1.54], [9.943, 10.298, 7.217], [5.876, 5.94, 2.652], [3.733, 11.451, 11.458], [8.653, 10.346, 4.715], [4.993, 8.432, 10.363], [1.134, 4.912, 4.932], [2.476, 5.952, 2.876]], "Si": [[9.609, 8.094, 3.884], [6.269, 9.424, 5.173], [5.746, 3.982, 9.243], [7.348, 0.737, 4.94], [6.095, 7.013, 4.995], [10.626, 6.011, 5.817], [2.935, 0.671, 4.849], [6.59, 3.937, 1.114], [0.576, 2.325, 6.093], [8.197, 3.046, 4.972], [5.617, 0.552, 1.301], [10.97, 11.209, 4.913], [0.509, 3.642, 10.157], [3.196, 10.014, 2.02], [9.77, 9.436, 9.57], [5.408, 10.406, 8.813], [3.07, 6.685, 10.759], [9.2, 11.398, 0.1], [9.642, 2.61, 8.621], [2.419, 4.474, 7.053], [1.163, 11.405, 10.552], [2.672, 8.148, 8.899], [2.893, 1.338, 9.765], [1.612, 7.539, 4.574], [6.39, 7.324, 0.526], [10.101, 7.95, 1.508]], "Ti": [[10.868, 4.094, 0.648], [1.13, 3.706, 2.513], [1.619, 2.049, 0.167], [5.49, 9.676, 1.046], [8.231, 7.997, 6.168], [9.369, 1.189, 3.537], [3.721, 6.076, 5.478], [1.062, 11.32, 6.606], [10.632, 1.661, 10.885], [5.172, 5.338, 11.29], [0.615, 1.283, 3.754], [2.795, 1.802, 7.253], [8.376, 5.785, 4.342], [7.985, 1.81, 0.813], [2.368, 4.6, 0.214], [5.223, 11.145, 3.692], [4.761, 3.712, 7.004], [7.877, 3.44, 10.539], [5.101, 8.312, 7.282], [3.322, 1.235, 2.327], [6.547, 5.9, 7.297], [9.943, 4.938, 9.777], [1.133, 11.357, 1.417], [5.206, 1.29, 8.711], [1.719, 10.296, 4.129], [6.647, 11.438, 10.831], [4.097, 6.046, 8.464], [8.165, 9.064, 11.711], [7.24, 8.314, 2.915], [4.153, 4.031, 2.112], [2.286, 9.163, 11.314], [9.814, 1.341, 6.364], [10.091, 7.184, 8.068], [8.953, 0.135, 9.12], [0.782, 6.225, 9.672], [4.782, 2.419, 11.462], [6.011, 4.359, 4.879], [10.088, 7.312, 10.77], [2.935, 10.685, 8.792], [11.572, 4.199, 7.614], [11.128, 6.066, 3.132], [4.078, 8.43, 3.95], [5.146, 1.511, 5.756], [7.51, 6.38, 9.916], [11.281, 8.774, 5.719], [10.613, 3.684, 4.545], [3.02, 3.768, 9.432], [0.735, 6.642, 0.642], [7.669, 11.129, 2.164], [0.962, 8.544, 2.236], [7.49, 8.911, 8.824], [7.073, 11.076, 7.01], [7.275, 2.368, 7.451], [11.181, 9.761, 11.669], [4.158, 10.7, 6.301], [6.257, 2.249, 3.093], [1.201, 6.755, 7.078], [8.741, 3.803, 2.537], [3.836, 7.32, 1.317], [0.406, 9.376, 8.726], [0.373, 1.324, 8.626], [8.469, 5.86, 0.8], [8.834, 4.561, 7.032], [3.219, 3.255, 4.655], [10.4, 10.378, 2.542]]}}, "structure_relaxed_by_dft": {"cubic_cell_side_angstrom": 11.698, "positions_angstrom": {"Mo": [[2.512, 8.885, 6.48], [10.521, 1.411, 1.574], [9.946, 10.199, 7.205], [5.748, 5.821, 2.708], [3.717, 11.443, 11.407], [8.671, 10.309, 4.679], [5.015, 8.441, 10.347], [1.34, 4.653, 5.133], [2.563, 5.802, 2.952]], "Si": [[9.493, 8.02, 3.755], [6.25, 9.46, 5.108], [5.864, 4.003, 9.195], [7.3, 0.723, 4.897], [6.073, 7.004, 4.985], [10.692, 5.911, 5.784], [2.901, 0.746, 4.868], [6.62, 3.985, 1.118], [0.357, 2.185, 6.089], [8.218, 3.017, 4.963], [5.592, 0.577, 1.308], [11.006, 11.117, 4.915], [0.54, 3.562, 10.09], [3.134, 10.0, 1.978], [9.67, 9.426, 9.569], [5.417, 10.406, 8.78], [3.114, 6.657, 10.766], [9.139, 11.387, 0.059], [9.61, 2.597, 8.609], [2.335, 4.791, 7.496], [1.186, 11.383, 10.544], [2.696, 8.135, 8.893], [2.892, 1.371, 9.685], [1.649, 7.457, 4.538], [6.35, 7.324, 0.59], [10.193, 7.908, 1.462]], "Ti": [[10.826, 4.194, 0.59], [1.071, 3.601, 2.547], [1.674, 2.069, 0.176], [5.458, 9.706, 1.042], [8.17, 8.07, 6.085], [9.426, 1.166, 3.62], [3.727, 6.107, 5.606], [1.085, 11.287, 6.615], [10.669, 1.635, 10.865], [5.233, 5.36, 11.241], [0.642, 1.257, 3.753], [2.617, 2.043, 7.168], [8.404, 5.742, 4.366], [7.847, 1.781, 0.755], [2.092, 4.698, 0.325], [5.138, 11.172, 3.691], [4.573, 3.776, 7.024], [7.993, 3.527, 10.602], [5.105, 8.361, 7.208], [3.286, 1.067, 2.307], [6.593, 5.935, 7.316], [10.025, 4.953, 9.698], [1.042, 11.39, 1.421], [5.225, 1.334, 8.718], [1.778, 10.303, 4.133], [6.616, 11.387, 10.835], [4.273, 6.142, 8.544], [8.169, 9.004, 0.032], [7.106, 8.309, 2.909], [4.098, 3.884, 1.773], [2.227, 9.132, 11.297], [9.689, 1.233, 6.4], [9.973, 7.17, 7.966], [8.945, 0.145, 9.097], [0.955, 6.105, 9.554], [4.9, 2.369, 11.36], [6.04, 4.353, 5.01], [10.185, 7.325, 10.701], [2.947, 10.682, 8.773], [11.565, 4.107, 7.571], [11.249, 6.068, 3.156], [4.079, 8.437, 3.949], [5.11, 1.524, 5.858], [7.612, 6.346, 9.926], [11.205, 8.645, 5.546], [10.63, 3.682, 4.475], [3.181, 3.859, 9.695], [0.778, 6.735, 0.575], [7.638, 11.143, 2.166], [0.975, 8.561, 2.239], [7.393, 8.803, 8.794], [7.101, 11.04, 6.991], [7.222, 2.423, 7.402], [11.139, 9.791, 11.644], [4.108, 10.679, 6.224], [6.215, 2.326, 3.106], [1.063, 6.898, 7.026], [8.763, 3.72, 2.499], [3.798, 7.302, 1.377], [0.388, 9.325, 8.769], [0.321, 1.226, 8.61], [8.463, 5.925, 0.837], [8.804, 4.532, 7.01], [3.543, 3.281, 4.372], [10.326, 10.322, 2.548]]}}, "run_times": ["tight r²SCAN relaxation in our DFT code, 6 runs (100 atoms): 21 to 205 s each on 16 vCPUs (AMD EPYC, Intel Xeon).", "r²SCAN relaxations in our DFT code at a strain of each sign, 27 runs (100 atoms): 57 to 128 s each on 16 vCPUs (AMD EPYC, Intel Xeon)."]}